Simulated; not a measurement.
{"formula": "InGaP2", "space_group": "R3m", "property": "doping limits", "method": {"name": "r²SCAN supercells of the charged native defects, at one k-point, corrected for their size, and set against HSE06's band edges", "program": "VASP 6.6.1, with our DFT code for the band edges and the permittivity, and pydefect 0.10.1 for the correction", "known_error": "Where two crystals' limits differed by 0.75 eV or more, the one with the lower value had reached the higher measured carrier density in 26 of 26 p-type pairs, mostly against three oxides, and 36 of 47 n-type ones, and in wide gaps the limits can be too hopeful by 0.7 eV or more."}, "notes": ["The limits are from vacancies of In, Ga and P; interstitial In, Ga and P; the antisites P on Ga, P on In, Ga on P, Ga on In, In on P and In on Ga. Net charges are in brackets, with any spin. With its electrons paired, each is taken at its usual charges, or, if it has none, at growing charges of both signs, up to one that is too great for it, and beyond 4 only as far as its ions' full charges lead. Unpaired electrons are tried where one of those states has a level for them. A listed state needn't be the defect's stable one anywhere in the gap, and at a high charge may include carriers that the host traps beside it. The supercell has 48 atoms, and its images lie 10.6 Å apart. There, at one mean-value k-point, away from Γ, VASP relaxed 59 defect structures with PBEsol, and then, with r²SCAN, each defect's best at each charge that it held. A relaxation stops, often at its first step in the second functional, once it is predicted to gain under 4 meV more in the first or 8 meV in the second, and that gain is counted. One that runs out of steps may have up to 50 meV left. The size correction (after Kumagai and Oba) uses a static permittivity of 12.2 to 12.4 by axis.", "A limit is the Fermi level at which the first of these native defects costs nothing, and says nothing of whether a dopant dissolves or is shallow."], "caution": "The crystal's structure or ground state is in some doubt; see the notes after the results.", "structure": {"cell": {"a": 4.014, "c": 19.761}, "sites": [["In", "3a", 0, 0, 0], ["Ga", "3a", 0, 0, 0.4997], ["P", "3a", 0, 0, 0.1293], ["P", "3a", 0, 0, 0.6187]], "relaxed_in": "r²SCAN", "starting_structure": "a calculated one from the Materials Project"}, "values": {"host_band_gap_eV": 1.49, "p_type_limit_above_valence_band_eV": -0.49, "n_type_limit_below_conduction_band_eV": -0.53, "growth_for_these_limits": "the best for each doping"}, "ground_state": {"method": "r²SCAN", "program": "our DFT code", "energy_above_hull_meV_per_atom": 42, "magnetic_order": "none"}, "notes_on_the_results": {"notes": ["Aligned by the mean electrostatic potential, HSE06's valence-band top lies 0.25 eV below r²SCAN's, and its conduction-band bottom 0.17 eV above r²SCAN's, whose gap is 1.07 eV with the supercell's settings. The chemical potentials are bounded by the crystal's competing phases, calculated in our DFT code with r²SCAN at 0 K. Any lower form of its own formula is ignored. These energies put the crystal 42 meV per atom above its competing phases of other formulas, so it is taken as level with them, which narrows the chemical potentials' range or fixes them.", "p-type limit: −0.49 eV, counted from the valence-band top into the gap, and so inside the band. Only with the Fermi level there would interstitial Ga (3+) and P on In (2+) cost nothing. This is with chemical potentials, counted from the elements at 0 K, of −0.21 eV for In, −0.51 eV for Ga and −0.55 eV for P, in equilibrium with solid GaP from the Materials Project and solid InP from the Materials Project.", "In that growth, with the Fermi level at the valence-band top, the formation energies, in the order in which the donors would pin it, are 1.47 eV for interstitial Ga (3+), 0.98 eV for P on In (2+), 1.65 eV for the P vacancy (3+), 1.97 eV for interstitial In (3+), 1.59 eV for P on Ga (2+), 1.86 eV for interstitial Ga (2+, spin 1/2), 1.00 eV for the P vacancy (+), 3.23 eV for interstitial P (3+), 2.73 eV for interstitial In (2+, spin 1/2), 1.59 eV for P on In (+, spin 1/2), 3.57 eV for interstitial P (2+, spin 1/2), 2.15 eV for P on Ga (+, spin 1/2), 2.44 eV for interstitial Ga (+), 2.63 eV for interstitial P (+) and 3.17 eV for interstitial In (+). Where a defect costs more at a greater charge, by these energies it never takes that charge with the Fermi level in the gap. Interstitial Ga (3+) has 4 P at 2.37 to 2.41 Å.", "n-type limit: −0.53 eV, counted from the conduction-band bottom into the gap, and so inside the band. Only with the Fermi level there would the Ga vacancy (3−) and Ga on P (2−) cost nothing. This is with chemical potentials, counted from the elements at 0 K, of −0.31 eV for In, −0.61 eV for Ga and −0.44 eV for P, in equilibrium with solid GaP from the Materials Project and solid InP from the Materials Project.", "In that growth, with the Fermi level at the conduction-band bottom, the formation energies, in the order in which the acceptors would pin it, are 1.60 eV for the Ga vacancy (3−), 1.07 eV for Ga on P (2−), 1.68 eV for the In vacancy (3−), 1.97 eV for the P vacancy (3−), 1.47 eV for In on P (2−), 1.79 eV for the P vacancy (2−, spin 1/2), 2.02 eV for the In vacancy (2−, spin 1/2), 1.48 eV for Ga on P (−, spin 1/2), 1.52 eV for the P vacancy (−), 4.82 eV for interstitial P (3−), 1.69 eV for In on P (−, spin 1/2), 3.96 eV for interstitial P (2−, spin 1/2) and 2.70 eV for interstitial P (−). Where a defect costs more at a greater charge, by these energies it never takes that charge with the Fermi level in the gap. Around the Ga vacancy (3−), its 4 nearest P (at first 2.35 to 2.43 Å away) move by up to 0.3 Å inwards.", "The P vacancy (2+) is left out, since it doesn't hold that charge here, and takes electrons from the valence band or from distant atoms. Ga on In (2−), Ga on In (−), In on Ga (2−) and In on Ga (−) are left out, since each doesn't hold that charge here, and gives electrons to the conduction band or to distant atoms. Whether a defect holds a charge was tested only in PBEsol or r²SCAN, so a state that is left out might be held with the Fermi level between r²SCAN's band edge and HSE06's. Both limits lie beyond r²SCAN's own band edges, so such a state could pin the Fermi level sooner. A hole or an electron in a wide orbital that is made of a band's own states is taken to move with that band's edge from r²SCAN to HSE06. The formation energies above include that change, which is 0.17 eV for interstitial P (2−, spin 1/2).", "The remaining notes are on the crystal's structure and ground state.", "Another structure of this formula, one from Alexandria in space group I-42d, lies 30 meV per atom below the crystal.", "At its size, the gap in r²SCAN is typically 20 to 40% too narrow, by our tests, and can be under half the real one."]}, "run_times": {"this_property": ["Our DFT code, r²SCAN single point (4 atoms, 108 k-points): 6 s on 4 vCPUs (AMD EPYC).", "Our DFT code, HSE06 single point with band energies (4 atoms, 196 k-points, bands at 1 k-point): 26 s on 16 vCPUs (AMD EPYC).", "Our DFT code, r²SCAN single point with band energies (4 atoms, 196 k-points, bands at 4 k-points): 5 s on 4 vCPUs (AMD EPYC).", "Our DFT code, r²SCAN DFPT Γ-point phonons, permittivity and Born charges with their ground state (4 atoms, 256 k-points, 864-point k-mesh for the density and further k-points of its own for the field's response): 25 s on 16 vCPUs (AMD EPYC).", "pydefect, finite-size charge corrections, 87 runs: 2 to 3 s each on 4 vCPUs, summing to 3.0 min.", "Its runs, timed or not, include those on the perfect crystal, and any on an element, but not those behind its hull of competing phases."]}}